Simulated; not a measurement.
{"formula": "Ta4Ru", "space_group": "I4/m", "property": "electric field gradients and quadrupole couplings", "method": {"name": "r²SCAN", "program": "dft", "known_error": "In our tests on 74 crystals, 83 quadrupole couplings of various elements lay typically 10% from the measured ones, and within 25% four times in five, though small ones can be far off."}, "notes": ["The gradients are for atoms at rest. Vzz is the tensor's principal value of largest size. A coupling is the size of eQVzz/h, for the isotope's tabulated quadrupole moment Q (Stone, IAEA, INDC(NDS)-0833, 2021).", "Spin–orbit coupling is left out, which can move the gradients at and beside Ta. In our tests it moved some heavy elements' by next to nothing, and Bi's in Bi₂Se₃ by over half."], "caution": "Some of these results are doubtful; see the notes after them.", "structure": {"cell": {"a": 7.291, "c": 3.2}, "sites": [["Ta", "8h", 0.2057, 0.4042, 0], ["Ru", "2a", 0, 0, 0]], "relaxed_in": "r²SCAN", "starting_structure": "a calculated one from the Alexandria database"}, "values": {"sites": {"Ta": {"Vzz_1e21_V_per_m2": 8.1, "asymmetry": 0.21, "isotope": "181Ta", "quadrupole_coupling_size_MHz": 621, "highest_NQR_line_MHz": 132}, "Ru": {"Vzz_1e21_V_per_m2": 5.69, "asymmetry": 0.0, "Vzz_axis": "along c", "isotope": "101Ru", "quadrupole_coupling_size_MHz": 63.3, "highest_NQR_line_MHz": 19.0}}}, "ground_state": {"method": "r²SCAN", "program": "dft", "energy_above_hull_meV_per_atom": 8, "magnetic_order": "none"}, "notes_on_the_results": {"notes": ["By Löwdin's projections, Ru's d orbitals hold 7.28 electrons, and dxy + dx²−y² − (dxz + dyz)/2 − dz² is −0.01, with z along the axis of Vzz. These counts move charge from anions to cations, so they compare only between sites with like neighbours, and to about 0.03 electron. A positive imbalance makes Vzz more positive, but uneven p orbitals, which aren't counted, often outweigh it.", "At Ta, a coarser mesh of k-points may change the gradient by up to a quarter, or by 0.04 × 10²¹ V/m² where it is small."]}, "run_times": {"this_property": ["r²SCAN single point with electric field gradients (5 atoms, 5,184 k-points): 12 s on 16 vCPUs (AMD EPYC).", "r²SCAN single point with electric field gradients (5 atoms, 2,187 k-points): 17 s on 4 vCPUs (AMD EPYC).", "r²SCAN single point (5 atoms, 1,029 k-points): 12 s on 4 vCPUs (AMD EPYC).", "Together these used 5.1 vCPU-minutes."]}}